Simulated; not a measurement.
{"formula": "Ni2PtZn2", "space_group": "C2/m", "property": "electric field gradients and quadrupole couplings", "method": {"name": "r²SCAN", "program": "our DFT code", "known_error": "These runs use's own PAW data, which differ from the ground state's."}, "notes": ["The gradients are for atoms at rest. Vzz is the tensor's principal value of largest size. A coupling is the size of eQVzz/h, for the isotope's tabulated quadrupole moment Q (Stone, IAEA, INDC(NDS)-0833, 2021).", "Spin–orbit coupling is left out, which can move the gradients at and beside Pt. In our tests it moved some heavy elements' by next to nothing, and Bi's in Bi₂Se₃ by over half.", "We haven't compared a gradient at Pt with measurement, so the known error doesn't cover it."], "caution": "Some of these results are doubtful; see the notes after them.", "values": {"sites": {"Ni": {"Vzz_1e21_V_per_m2": -1.16, "asymmetry": 0.72, "isotope": "61Ni", "quadrupole_coupling_size_MHz": 4.52, "highest_NQR_line_MHz": 2.45}, "Pt": {"Vzz_1e21_V_per_m2": -8.4, "asymmetry": 0.91, "Vzz_axis": "at 30° to its shortest bond (to Ni)"}, "Zn": {"Vzz_1e21_V_per_m2": 2.73, "asymmetry": 0.26, "isotope": "67Zn", "quadrupole_coupling_size_MHz": 8.05, "highest_NQR_line_MHz": 2.38}}}, "structure": {"cell": {"a": 8.105, "b": 3.73, "c": 5.765, "beta": 134.21}, "sites": [["Ni", "4i", 0.1946, 0, 0.5955], ["Pt", "2a", 0, 0, 0], ["Zn", "4i", 0.4115, 0, 0.2129]], "relaxed_in": "r²SCAN", "starting_structure": "a calculated one from the Alexandria database"}, "ground_state": {"method": "r²SCAN", "program": "our DFT code", "energy_above_hull_meV_per_atom": 98, "magnetic_order": "none"}, "notes_on_the_results": {"notes": ["By Löwdin's projections in our DFT code, Pt's d orbitals hold 9.27 electrons, and dxy + dx²−y² − (dxz + dyz)/2 − dz² is +0.01, with z along the axis of Vzz. These counts move charge from anions to cations, so they compare only between sites with like neighbours, and to about 0.03 electron. A positive imbalance makes Vzz more positive, but uneven p orbitals, which aren't counted, often outweigh it.", "The gradient at Pt is what is left of large parts that cancel.", "The gradient at Ni is less sure than the known error says. In our repeats of gradients over 0.3 × 10²¹ V/m² that passed our other checks, our DFT code's and VASP's sizes differed by over a quarter at 17 of 48 sites of Ni, against 4% of the sites of most other elements.", "At Ni and Zn, a coarser mesh of k-points may change the gradient by up to a quarter, or by 0.04 × 10²¹ V/m² where it is small.", "Where the asymmetry is near 1, Vzz's sign and axis say little."]}, "run_times": {"this_property": ["Our DFT code, r²SCAN single point with electric field gradients (5 atoms, 6,000 k-points): 70 s on 4 vCPUs (Intel Xeon).", "Our DFT code, r²SCAN single point with electric field gradients on a coarser k-mesh as a check (5 atoms, 3,072 k-points): 75 s on 4 vCPUs (Intel Xeon).", "Our DFT code, r²SCAN single point (5 atoms, 1,296 k-points): 31 s on 4 vCPUs (Intel Xeon).", "Together these used 12 vCPU-minutes."]}}